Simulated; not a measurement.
{"formula": "Mg2PdGa8", "space_group": "P4/mmm", "property": "optical response and colour of a metal", "method": {"name": "r²SCAN", "program": "dft", "known_error": "In our tests on 21 metals, its reflectance near 633 nm missed the measured one by 4 percentage points in the median, but by 19 to 28 in copper, TiN and AuAl₂, and in an earlier test by 38 in VN."}, "notes": ["The spectrum is that of independent particles, without local fields or spin–orbit coupling. The free electrons' damping isn't calculated, but taken as 0.1 eV. The transitions between bands are smeared by 0.1 eV, and their lifetimes, which would smooth peaks and dips, are left out.", "A reflectance is a flat surface's at normal incidence, and the colour is that of its mirror reflection in daylight. They and ε are means over polarisations. The film is free-standing and has that mean ε, and the sunlight is AM1.5G. The sphere is far smaller than the wavelength, and a value for a range is a mean over photon energy.", "The lowest plasmon is taken as the first energy at which ε₁ rises through zero with an ε₂ under 2, or under 5 if that zero is sharp. The strongest peak of energy loss can lie far higher. Over 8 eV ε₁ often grazes zero, so the plasmon can be many eV wide, and another zero could have counted. Its energy hasn't been tested against measurement."], "structure": {"cell": {"a": 4.194, "c": 11.012}, "sites": [["Mg", "2g", 0, 0, 0.317], ["Pd", "1a", 0, 0, 0], ["Ga", "2e", 0, 0.5, 0.5], ["Ga", "2h", 0.5, 0.5, 0.3038], ["Ga", "4i", 0, 0.5, 0.1339]], "relaxed_in": "r²SCAN", "starting_structure": "a calculated one from the Alexandria database"}, "values": {"unscreened_plasma_energy_of_free_electrons_eV": 7.38, "least_unscreened_plasma_energy_over_polarisations_eV": 6.57, "polarisation_of_plasmon_and_onset": "across c", "lowest_plasmon_eV": 13.98, "interband_onset_eV": null, "reflectance_percent": {"450 nm": 80, "550 nm": 82, "633 nm": 81, "650 nm": 81}, "permittivity_at_633_nm": {"ε1": -33, "ε2": 30}, "interband_ε2": {"0.5 eV": 181, "0.75 eV": 101, "1 eV": 62, "1.25 eV": 49, "1.5 eV": 43, "2 eV": 28, "3 eV": 11, "5 eV": 3.2}, "plasmonic_quality_−ε1/ε2_at_633_nm": 1.1, "colour_CIELAB": {"L*": 92, "a*": -1, "b*": 1, "C*": 2}, "sunlight_absorbed_by_an_opaque_piece_percent": 17, "daylight_through_a_10_nm_film_percent": 12, "width_of_hyperbolic_range_eV": 0.0, "absorption_of_a_small_sphere_in_water_um2_per_um3": {"400 to 700 nm": 6.4, "700 to 1350 nm": 1.7}, "mean_interband_ε2_from_800_to_2500_nm": 77}, "ground_state": {"method": "r²SCAN", "program": "dft", "energy_above_hull_meV_per_atom": 78, "magnetic_order": "none"}, "notes_on_the_results": {"notes": ["The free electrons' plasma energy is 7.38 eV (7.7 across c and 6.6 along c). The plasmon is given for light polarised across c, where the crystal conducts best. With the transitions between bands, the lowest plasmon lies at 13.98 eV, where that polarisation's ε₁ rises through zero and ε₂, with the free electrons' part, is 0.24.", "For light polarised across c, the ε₂ of the transitions between bands is already over 1 at 0.3 eV, the lowest energy that is looked at, so no onset is given. A clear window, in which it stays under 1 just above the plasmon, is looked for only where the plasmon lies under 5 eV.", "The absorption of a small sphere of it in water has no strong, clear peak between 0.5 and 5 eV, but rises to 84 μm² per μm³ by 5 eV. The sphere's plasmon needs ε₁ near −3.5 and a small ε₂."]}, "run_times": {"this_property": ["r²SCAN single point with independent-particle optics (11 atoms, 324 k-points, 162-point k-mesh for the optics, 137 bands, k·p interpolation between the k-points): 1.9 min on 4 vCPUs (Intel Xeon)."]}}